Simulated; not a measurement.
{"property": "local vibrational modes of a defect", "host": "bulk hexagonal BN", "formula": "BN", "defect": "C on a site of B paired with C on a site of N", "symbol": "C_B–C_N", "charge": "+1", "space_group_of_the_host": "P6_3/mmc", "series": ["Local modes of C on a site of B paired with another defect, in bulk hexagonal BN", "Local modes of C_B–C_N in bulk hexagonal BN, by charge", "Local modes of C_B–C_N(+1) across hosts"], "method": "Every value is calculated by DFT, and not measured, in the plane-wave PAW program VASP 6.6.1, and is in the meta-GGA r²SCAN unless it's under another method's name. The cell has 96 sites, on the measured lattice (Wyckoff, Crystal Structures, volume 1, 1963), with one mean-value k-point, a cutoff of 500 eV and the PAW files B_GW, C_GW_new and N_GW_new. Its charge has a uniform background, and its forces no correction for that. Each run began with a rough one in PBEsol, from neutral atoms, whose mismatch in charge can set off a BRMIX warning there. The form and spin that it starts from were the lowest at this charge in HSE06, in a search of many sites, shapes and spins in our DFT code, on an earlier build, in which this charge is stable for some Fermi levels. That leaves out states whose carrier spreads into the host's bands. Such a search misses a lower form in about 4% of cases. r²SCAN relaxed that start, and moved each light atom (C#1 and C#2) by ±0.02 Å along three axes. The other force constants began as the perfect supercell's in r²SCAN, with guessed springs for new bonds. Those that a local mode needs were then calculated, by further moves along it, until at least 95% of it lay along calculated moves. That analysis is by our own code. To compare methods, the screened hybrid HSE06 and the GGAs PBEsol and RPBE were each set to relax the defect in that cell, and to move one light atom there along its stiffest axis. All keep that one lattice. Each method's own would change its values. There is no dispersion term, spin–orbit coupling, temperature or zero-point expansion of the lattice.", "lab_check": "For modes of heavier atoms, r²SCAN passed a check against 45 measured lines in semiconductors, with none in an oxide. It found no mode for one. Its harmonic values of the rest were 2.0% off on average and 9% at worst, and its changes between defects in one host were 8% off, with the right sign in 269 of the 270 that were over 3%. HSE06 was about 2% off, and PBEsol and RPBE 3 to 4% too low. Over both H and heavier atoms, 45 isotope shifts were 4.6% off. Most of the measured lines were read in abstracts, reviews and tables, and no mode in a gap of the host's bands was among them.", "known_error": "In 95 defects in oxides, nitrides and other crystals with wide gaps, a cell of about twice this size changed local modes by 0.5% on average and 2.6% at most, but for one that relaxed otherwise. A 2×2×2 k-mesh changed those of about 120 defects by 0.2% on average and 3% at most. Harder PAW files at 950 eV changed 115 defects' modes by 0.5% on average and 7% at most. Moving every atom changed three defects' by at most 0.2%. A mode near a band's edge can count as local in one cell and not in another, and one can be missed if it's weakly localised, above all in a gap, or if it lies mostly on a displaced neighbour. Under 1,000 cm⁻¹ HSE06's values, which come from its forces, are now and then rough. ", "definitions": "A local mode here lies outside the perfect crystal's phonon bands (over 1% above their top, or in a gap and 2.5% clear of them), and has at least 30% of its kinetic energy on the light atoms and their neighbours. The defect's other atoms may have modes of their own, which are given apart, and only where they were calculated and lie over 2% above the bands. The point group is that of the atoms within about 3 Å of the defect, to 0.05 Å. Modes that it makes degenerate are given as one, at their mean, since the cell's shape and its k-points can split them, and can lower the point group too. Wavenumbers are harmonic unless they're called anharmonic, and are for each element's commonest isotope. Whether a mode shows in infrared absorption or Raman scattering isn't calculated. A light atom's force constants and own wavenumbers are with every other atom held, along its three principal axes, and aren't lines of a spectrum. Its quartiles are those of the wavenumbers among which its kinetic energy along that axis is shared once all atoms move. Inside the host's bands these are rough, since they rest mostly on the perfect crystal's force constants, and are no sharp lines. A small v is a vacancy.", "structure_in_r²SCAN": {"shape": "One C lies on a 3-fold site of B, with 2 N at 1.37 Å and 1 C at 1.42 Å. One C lies on a 3-fold site of N, with 1 C at 1.42 Å and 2 B at 1.53 Å. Those two atoms are 1.42 Å apart.", "point_group": "C2v", "atoms_Å": {"C#1": "0.000 0.000 0.000", "C#2": "1.233 -0.713 -0.001", "N#3": "0.016 1.371 0.000", "N#4": "-1.180 -0.702 0.001", "B#5": "1.273 -2.244 0.000", "B#6": "2.580 0.017 0.000"}, "largest_force_left_eV/Å": 0.006}, "electrons_in_r²SCAN": {"net_spin_μB": 1, "moments_in_the_atoms'_spheres_μB": {"C#2": 0.3, "N#3": 0.05, "N#4": 0.06}, "least_gap_within_one_spin_at_the_k_point_eV": 0.66, "energies_of_other_net_spins_above_it_unrelaxed_eV": {"3 μB": 3.94}}, "top_of_the_host's_phonon_bands_in_r²SCAN": "1541 cm⁻¹, from the force constants of a perfect cell of 168 sites. Those lack the long-range field of the longest longitudinal optical waves, which may lie higher, or in a gap. Without that field a gap among the optical bands can also close, and a mode in it then isn't listed.", "local_modes": "In r²SCAN none was found about C#1 and C#2, whose motion is shared among the host's own modes, or only weakly localised.", "light_atoms_in_r²SCAN": [{"atom": "C#1", "neighbours_Å": {"N#3": 1.371, "N#4": 1.373, "C#2": 1.424}, "principal_axes": [{"axis": "-0.39 -0.92 0.00", "force_constant_eV/Å²": 60.9, "own_wavenumber_cm⁻¹": 1174, "quartiles_cm⁻¹": [680, 1300, 1410]}, {"axis": "-0.92 0.39 0.00", "force_constant_eV/Å²": 59.3, "own_wavenumber_cm⁻¹": 1159, "quartiles_cm⁻¹": [680, 1290, 1380]}, {"axis": "0.00 0.00 1.00", "force_constant_eV/Å²": 17.7, "own_wavenumber_cm⁻¹": 633, "quartiles_cm⁻¹": [310, 670, 800]}]}, {"atom": "C#2", "neighbours_Å": {"C#1": 1.424, "B#5": 1.532, "B#6": 1.532}, "principal_axes": [{"axis": "-0.86 0.51 0.00", "force_constant_eV/Å²": 55.4, "own_wavenumber_cm⁻¹": 1121, "quartiles_cm⁻¹": [680, 1100, 1380]}, {"axis": "0.51 0.86 0.00", "force_constant_eV/Å²": 53.0, "own_wavenumber_cm⁻¹": 1096, "quartiles_cm⁻¹": [680, 1170, 1320]}, {"axis": "0.00 0.00 1.00", "force_constant_eV/Å²": 10.0, "own_wavenumber_cm⁻¹": 477, "quartiles_cm⁻¹": [270, 350, 670]}]}], "own_wavenumber_of_C#1_along_its_stiffest_axis": {"by_method_cm⁻¹": {"r²SCAN": 1174, "HSE06": 1209, "PBEsol": 1158, "RPBE": 1157, "r²SCAN with harder PAW files at 950 eV": 1175}, "methods'_range_as_%_of_their_mean": 4.5}, "bonds_by_method_Å": {"mean from C#1 to N#3 and N#4": {"r²SCAN": 1.372, "HSE06": 1.364, "PBEsol": 1.379, "RPBE": 1.38, "r²SCAN with harder PAW files at 950 eV": 1.371}, "C#2–C#1": {"r²SCAN": 1.424, "HSE06": 1.432, "PBEsol": 1.412, "RPBE": 1.415, "r²SCAN with harder PAW files at 950 eV": 1.422}}, "host_crystal": {"primitive_cell_Å": ["2.5040 0.0000 0.0000", "-1.2520 2.1685 0.0000", "0.0000 0.0000 6.6610"], "supercell_matrices": {"96 sites": [[3, 0, 1], [-3, 0, 1], [-2, -4, -1]]}}, "run_times": ["r²SCAN relaxation, force constants and local modes, in VASP, in the small cell (96 atoms): 1,245 s on 16 vCPUs (AMD EPYC).", "HSE06 relaxation and displacements, in VASP, in the small cell (96 atoms): 995 s on 32 vCPUs (Intel Xeon).", "PBEsol relaxation and displacements, in VASP, in the small cell (96 atoms): 360 s on 16 vCPUs (Intel Xeon).", "RPBE relaxation and displacements, in VASP, in the small cell (96 atoms): 447 s on 16 vCPUs (AMD EPYC).", "r²SCAN relaxation and displacements, in VASP, in the small cell, with harder PAW files at 950 eV (96 atoms): 1,794 s on 16 vCPUs (AMD EPYC).", "r²SCAN single point at another spin, in VASP, in the small cell (96 atoms): 104 s on 16 vCPUs (AMD EPYC)."]}